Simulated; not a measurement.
{"formula": "Hf4C3", "space_group": "R-3m", "property": "optical response and colour of a metal", "method": {"name": "r²SCAN", "program": "dft", "known_error": "In our tests on 21 metals, its reflectance near 633 nm missed the measured one by 4 percentage points in the median, but by 19 to 28 in copper, TiN and AuAl₂, and in an earlier test by 38 in VN."}, "notes": ["The spectrum is that of independent particles, without local fields or spin–orbit coupling. The free electrons' damping isn't calculated, but taken as 0.1 eV. The transitions between bands are smeared by 0.1 eV, and their lifetimes, which would smooth peaks and dips, are left out.", "A reflectance is a flat surface's at normal incidence, and the colour is that of its mirror reflection in daylight. They and ε are means over polarisations. The film is free-standing and has that mean ε, and the sunlight is AM1.5G. The sphere is far smaller than the wavelength, and a value for a range is a mean over photon energy.", "The lowest plasmon is taken as the first energy at which ε₁ rises through zero with an ε₂ under 2, or under 5 if that zero is sharp. The strongest peak of energy loss can lie far higher. Over 8 eV ε₁ often grazes zero, so the plasmon can be many eV wide, and another zero could have counted. Its energy hasn't been tested against measurement."], "structure": {"cell": {"a": 3.29, "c": 31.862}, "sites": [["Hf", "6c", 0, 0, 0.1226], ["Hf", "6c", 0, 0, 0.2926], ["C", "3a", 0, 0, 0], ["C", "6c", 0, 0, 0.4189]], "relaxed_in": "r²SCAN", "starting_structure": "a calculated one from the Open Quantum Materials Database"}, "values": {"unscreened_plasma_energy_of_free_electrons_eV": 3.13, "least_unscreened_plasma_energy_over_polarisations_eV": 2.46, "polarisation_of_plasmon_and_onset": "across c", "lowest_plasmon_eV": 20.33, "interband_onset_eV": null, "reflectance_percent": {"450 nm": 45, "550 nm": 44, "633 nm": 44, "650 nm": 44}, "permittivity_at_633_nm": {"ε1": 6.3, "ε2": 15}, "interband_ε2": {"0.5 eV": 27, "0.75 eV": 30, "1 eV": 24, "1.25 eV": 21, "1.5 eV": 17, "2 eV": 16, "3 eV": 10, "5 eV": 8.0}, "colour_CIELAB": {"L*": 72, "a*": 1, "b*": 0, "C*": 1}, "sunlight_absorbed_by_an_opaque_piece_percent": 52, "daylight_through_a_10_nm_film_percent": 30, "width_of_hyperbolic_range_eV": 0.0, "absorption_of_a_small_sphere_in_water_um2_per_um3": {"400 to 700 nm": 15, "700 to 1350 nm": 6.5}, "mean_interband_ε2_from_800_to_2500_nm": 24}, "ground_state": {"method": "r²SCAN", "program": "dft", "energy_above_hull_meV_per_atom": 36, "magnetic_order": "none"}, "notes_on_the_results": {"notes": ["The free electrons' plasma energy is 3.13 eV (3.4 across c and 2.5 along c). The plasmon is given for light polarised across c, where the crystal conducts best. That polarisation's ε₁ first rises through zero at 0.63 eV, but with an ε₂ of 29 that is too damped to count as a plasmon. The lowest zero that is sharp, or has little loss, is the plasmon at 20.33 eV.", "For light polarised across c, the ε₂ of the transitions between bands is already over 1 at 0.3 eV, the lowest energy that is looked at, so no onset is given. A clear window, in which it stays under 1 just above the plasmon, is looked for only where the plasmon lies under 5 eV.", "At 633 nm, depending on the polarisation, it reflects 42% across c and 49% along c, a contrast of 7 points.", "The absorption of a small sphere of it in water has no strong, clear peak between 0.5 and 5 eV, but rises to 41 μm² per μm³ by 5 eV. The sphere's plasmon needs ε₁ near −3.5 and a small ε₂.", "From 2.30 eV to 3.43 eV, ε₁ is negative for one polarisation and positive for another, and that is the widest of several such stretches. But to count as hyperbolic it has to be larger in size than ε₂ in both, and no such range is 0.05 eV wide. Within that stretch it comes nearest at 3.28 eV, where ε is 4.6 + 10i across c and −1.6 + 7.8i along c."]}, "run_times": {"this_property": ["r²SCAN single point with independent-particle optics (7 atoms, 675 k-points, 52 empty bands): 5.2 min on 4 vCPUs (AMD EPYC)."]}}